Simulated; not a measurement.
{"formula": "Zr2CN", "space_group": "R-3m", "property": "relaxed structure and formation energy", "method": {"name": "r²SCAN", "program": "dft", "known_error": "On compounds other than oxides and halides in our tests, it missed measured formation enthalpies by 0.06 eV per atom and volumes by 1.6% on average. Its competing phases and elements may have used any of our builds. Put on one zero, their energies agreed within 0.13 meV per atom in nine of ten, but about one magnetic run in fifty ended in another state."}, "notes": ["A learned potential took the relaxation's first steps, and DFT finished it. No distortion of lower symmetry was looked for, except any that an order of spins or orbitals brings, so the crystal may be unstable against one.", "The hull is built from a list of measured and predicted phases of these elements, in the same method. Most of those were relaxed by a learned potential and then loosely by DFT, which in a few left the potential's cell as it was.", "In our tests the cohesive energies of 22 transition metals missed by 0.4 eV per atom on average, and a compound carries its elements' errors in proportion.", "The states at the Fermi level are averaged over about 0.1 eV.", "The formation energy is relative to ω-Zr (lower in r²SCAN than its usual form), graphite and N₂ molecules.", "The relaxed crystal is itself among the listed phases, one from the Materials Project."], "caution": "Some of these results are doubtful; see the notes after them.", "values": {"formation_energy_eV_per_atom": -1.526, "energy_above_hull_meV_per_atom": 8, "cohesive_energy_eV_per_atom": 7.47, "band_gap_eV": 0.0, "states_at_fermi_level_per_eV_per_atom": 0.25, "unenhanced_sommerfeld_coefficient_mJ_per_K2_per_mol_of_atoms": 0.58, "density_g_per_cm3": 6.88, "volume_Å3_per_atom": 12.57, "magnetic_order": "none", "dimensions_of_bonding": 3, "is_polar": false, "nearest_neighbours_Å": {"Zr–C": 2.32, "Zr–N": 2.33}, "neighbours": {"Zr": "3 C at 2.32 Å, 3 N at 2.33 Å and 12 Zr (3 at 3.27, 6 at 3.29 and 3 at 3.31 Å) [ZrC₃N₃ octahedron]", "C": "6 Zr at 2.32 Å", "N": "6 Zr at 2.33 Å"}, "lowest_mixture_of_other_formulas": [{"formula": "Zr3CN2", "space_group": "Immm", "share_of_atoms": 0.5, "formation_energy_eV_per_atom": -1.675, "structure_is_from": "Alexandria"}, {"formula": "Zr3C2N", "space_group": "C2/c", "share_of_atoms": 0.5, "formation_energy_eV_per_atom": -1.371, "structure_is_from": "OQMD"}], "energy_above_that_mixture_meV_per_atom": -3}, "structure": {"cell": {"a": 3.288, "c": 16.118}, "sites": [["Zr", "6c", 0, 0, 0.2509], ["C", "3a", 0, 0, 0], ["N", "3b", 0, 0, 0.5]], "relaxed_in": "r²SCAN", "before_relaxation": {"source": "a calculated one from the Materials Project", "space_group": "R-3m", "cell": {"a": 3.29, "c": 16.118}, "sites": [["Zr", "6c", 0, 0, 0.2509], ["C", "3a", 0, 0, 0], ["N", "3b", 0, 0, 0.5]]}}, "notes_on_the_results": {"notes": ["Through its 3 C and 3 N, Zr shares edges with 12 Zr, and corners with 6 Zr (Zr–C/N–Zr 180°).", "The crystal lies 8 meV per atom above another structure of this formula, one from our own calculations in space group I4_1/amd. That structure has a formation energy of −1.534 eV per atom and 12.6 Å³ per atom, and is listed with 8 atoms in its primitive cell. On its own mesh of k-points, that structure's gap is zero in r²SCAN.", "No lower state came from starting with parallel spins."]}, "run_times": {"relaxation_and_ground_state": ["r²SCAN single point, 4 runs (4 atoms): from 4 s (196 k-points, spin-polarised) to 9 s (784 k-points, spin-polarised, light settings) on 4 vCPUs, summing to 26 s.", "r²SCAN relaxation, 2 runs (4 atoms, 5 steps): 5 s (864 k-points) and 14 s (4,000 k-points) on 4 vCPUs (AMD EPYC 9R45).", "r²SCAN single point with band energies (4 atoms, 864 k-points, bands at 396 k-points): 6 s on 4 vCPUs (AMD EPYC 9R45).", "Together these used 3.4 vCPU-minutes."]}}